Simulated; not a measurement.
{"formula": "BaCd2As2", "space_group": "P-3m1", "property": "point defect", "of": {"defect": "Ba on Cd's site"}, "method": {"name": "HSE06 supercell at one k-point, with the atoms held where r²SCAN+rVV10 left them after a search in PBEsol, and corrected for its size", "program": "VASP 6.6.1, with our DFT code for the band gap and the permittivities, and pydefect 0.10.1 for the correction"}, "notes": ["Charges from +2 to −2 were calculated, in a supercell of 50 atoms whose images lie 11.0 Å apart. There, at one mean-value k-point, away from Γ, VASP relaxed 15 defect structures with PBEsol, and then, with r²SCAN+rVV10, the best at each charge that the defect held. A relaxation stops, often at its first step in the second functional, once it is predicted to gain under 4 meV more in the first or 8 meV in the second, and that gain is counted. One that runs out of steps may have up to 50 meV left. The size correction (after Kumagai and Oba) uses a static permittivity of 19 to 23 by axis.", "VASP then ran HSE06 on one of the defect's structures and on the perfect cell, with the atoms held. Those are the states that were stable in r²SCAN or might become so, and the hybrid hasn't tested any other charge. The valence-band top is the perfect cell's highest level, moved by r²SCAN's step from its k-point to the true top, and the gap of 1.0 eV is HSE06's by our DFT code.", "An electron that might trap itself beside it wasn't sought. Only the nearest neighbours are listed, so longer bonds may be left out."], "caution": "The crystal's structure or ground state is in some doubt; see the notes after the results.", "values": {"host_band_gap_eV": 0.98, "stable_charges": [0], "transition_levels": []}, "structure": {"cell": {"a": 4.521, "c": 7.688}, "sites": [["Ba", "1a", 0, 0, 0], ["Cd", "2d", "1/3", "2/3", 0.3708], ["As", "2d", "1/3", "2/3", 0.7367]], "relaxed_in": "r²SCAN+rVV10", "starting_structure": "a calculated one from the Materials Project"}, "ground_state": {"method": "r²SCAN+rVV10", "program": "our DFT code", "energy_above_hull_meV_per_atom": 0, "magnetic_order": "none"}, "notes_on_the_results": {"notes": ["The defect is neutral at every Fermi level, with no level found in the gap. No positive state was found to be stable in the gap. No negative state was found to be stable in the gap.", "Counting from the valence-band top, the study from r²SCAN+rVV10's energies, in the same gap, has no level in the gap.", "At a charge of 0, it has 4 As at 2.99 to 3.05 Å and 3 Cd at 3.42 Å, where Cd had 4 As at 2.74 to 2.81 Å and 3 Cd at 3.28 Å.", "The remaining notes are on the crystal's structure and ground state.", "Learned potentials relaxed some other structures of this formula and put them higher, and DFT didn't calculate them, so one may still be lower.", "At its size, the gap in r²SCAN+rVV10 is typically 20 to 40% too narrow, by our tests, and can be under half the real one."], "on_the_method": {"known_error": "This sort of defect wasn't checked systematically, but donors' levels deeper than 0.1 eV were 0.3 eV from measured ones on average, and anion vacancies' 0.5 eV."}}, "run_times": {"this_property": ["Our DFT code, r²SCAN single point, 2 runs (5 atoms): 4 s (75 k-points) and 6 s (320 k-points) on 4 vCPUs (AMD EPYC).", "Our DFT code, r²SCAN single point with band energies, 5 runs (5 atoms, 196 k-points): from 5 s (bands at 6 k-points) to 11 s (bands at 118 k-points) on 4 vCPUs (AMD EPYC), summing to 35 s.", "Our DFT code, HSE06 single point with band energies (5 atoms, 144 k-points, bands at 1 k-point): 22 s on 16 vCPUs (AMD EPYC).", "Our DFT code, r²SCAN single point with band energies (5 atoms, 196 k-points, bands at 4 k-points): 13 s on 4 vCPUs (Intel Xeon).", "Our DFT code, r²SCAN DFPT Γ-point phonons, permittivity and Born charges with their ground state (5 atoms, 320 k-points, 845-point k-mesh for the density and further k-points of its own for the field's response): 42 s on 16 vCPUs (AMD EPYC).", "pydefect, finite-size charge corrections, 12 runs: 2 to 3 s each on 4 vCPUs, summing to 31 s.", "Its runs, timed or not, include those on the perfect crystal, and the semilocal search for the defect's structures."]}}